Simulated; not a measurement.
{"material": "amorphous SiO₂/largely crystalline HfO₂ with an oxide layer of 75% Ra and 25% Dy", "family": "dipole layers between amorphous silica and largely crystalline hafnia", "design": {"dopant": "Ra", "codopant": "Dy", "share": 25}, "added_cations_1e14_per_cm2": {"Dy": 1.81, "Ra": 5.44}, "method": "Learned potentials made this structure. NEP89 quenched the two films, and PET-MAD relaxed them, and then, with every mass set to 25 u, melted the middle of the stack at 5000 K, held it at 3200 K for 4.5 ps, cooled it to 1400 K in 9 ps and then to 100 K, and relaxed it. r²SCAN in our DFT code at 500 eV (PAW, Γ point, dipole correction) then relaxed it for up to 12 steps, towards 0.12 eV/Å. Atoms tagged 0 stayed where the potentials put them, and those tagged 2 moved as one body. The undoped stacks' and crystalline oxides' values were calculated beforehand in our DFT code, with the same PAW files. A threshold shift is the vacuum step of a blank, which is the same stack with a layer of HfO₂, less this stack's. The learned potential is poor for open 4f shells, so it melted Y in place of Dy, and only the DFT relaxation tells the two apart. There Dy is trivalent, with its 4f electrons held in the core, so their levels are left out of the gap.", "check_against_measurements": "This method missed its check: for six elements, differences between mean shifts were 0.32 V off, where 0.25 was allowed and predicting no change gives 0.44. That supports a large change's direction, and not its size. The other quantities are unchecked. Measured with Dy alone, in other stacks: about −0.25 V from a 1 nm cap, of which an unknown share reached the interface (Van Elshocht et al., Journal of Vacuum Science and Technology B 27, 209, 2009). No measured shift was compared for Ra.", "limits": "There is no silicon channel, gate metal or fixed charge, and the layer was put at the interface by hand. The potentials have no explicit long-range electrostatics. PET-MAD's energies favour large dipoles more than r²SCAN's do, so it probably exaggerates differences between layers. The slab's free faces can set its gap. The melt's height is fixed by an assumed volume for each oxide, which the added thickness mostly repeats.", "note": "This is one small glass. Its step scatters from glass to glass by 0.6 to 1.2 V, depending on the layer, so only the mean of many is a prediction. A state's shares are as our DFT code divides it among the atoms, and another division would give other shares.", "caution": "Some of these results are doubtful; see the notes after them.", "zero_of_the_shifts": "The blank only adds HfO₂ to HfO₂, which should shift nothing, yet its vacuum step lies 0.26 ± 0.05 V from that of the stack with no layer, for an unknown cause. So the zero of these shifts is unsure by about that much, and those from the blank were mostly more negative than the measured ones.", "threshold_shift_of_all_cells_V": {"mean": -1.025, "standard_error": 0.08, "cells": 124, "mean_from_the_stack_with_no_layer": -0.768}, "r2SCAN": {"vacuum_step_hafnia_less_silica_eV": -1.383, "slab_gap_eV": 3.51, "highest_filled_state_shares": {"O": 0.95, "Si": 0.03, "Hf": 0.0, "Ra": 0.02, "Dy": 0.0}, "lowest_empty_state_shares": {"O": 0.45, "Si": 0.0, "Hf": 0.52, "Ra": 0.03, "Dy": 0.0}, "threshold_shift_V": 0.835, "largest_force_left_eV_per_angstrom": 0.08, "dopants": {"Dy": {"effective_coordination_number": 4.47, "oxygen_bond_angstrom": 2.223, "share_of_its_oxygens_on_Si": 0.73, "share_of_its_oxygens_on_Hf": 0.36}, "Ra": {"effective_coordination_number": 5.97, "oxygen_bond_angstrom": 2.842, "share_of_its_oxygens_on_Si": 0.52, "share_of_its_oxygens_on_Hf": 0.58}}, "Si_O_Si_bridges": 41, "oxygens_on_one_Si": 14, "O_O_bonds": 0}, "structure_from_the_learned_potentials": {"cell_angstrom": [10.5, 10.5, 30.0], "elements": "O O Si Si O O O O O Si O O O Si Si Si O O Si O Si O O Si O Si O Si O O O O O O O Si Si O Si O Si Si Si O O O Si Si O Si O O O O Si O O Si O O O O O O Si O O O O O Si O Hf O O O O Hf Hf Hf O O O O O Hf O Hf O Hf O O O O Hf Hf O O Hf O O O Hf Hf Hf O O O O Hf O O Hf O O Hf Hf O O O O O O O O Hf O Hf O O O O Hf O O O Hf Hf O Hf O O Hf O Ra O O Ra O Ra O O O Dy O Dy Ra O Ra O Ra", "tags": "01011100010100111110101100111011011000000010000101000001101110110101001122121222111121212111222212121112122211222112112212211112111212212221121211111111111111111", "positions_angstrom": [[4.548, 9.423, 6.277], [9.863, 3.49, 9.314], [1.286, 8.733, 8.886], [0.795, 2.757, 9.635], [7.277, 0.652, 13.57], [3.678, 0.627, 10.45], [8.358, 1.677, 8.447], [8.595, 7.397, 7.741], [8.01, 4.345, 7.552], [4.004, 6.881, 10.129], [7.079, 8.586, 5.788], [1.84, 4.031, 9.484], [4.397, 6.359, 8.664], [4.321, 5.8, 7.168], [3.096, 9.715, 10.953], [6.147, 0.507, 14.681], [8.934, 8.645, 10.172], [8.478, 3.773, 11.642], [9.158, 5.136, 11.229], [0.946, 1.65, 8.429], [9.305, 7.412, 9.235], [2.76, 8.645, 8.199], [6.012, 1.301, 9.716], [4.382, 5.018, 14.297], [8.089, 6.135, 5.561], [7.242, 4.876, 6.208], [2.815, 9.851, 12.529], [4.464, 1.825, 9.72], [5.589, 1.901, 15.34], [6.336, 0.711, 5.305], [4.137, 8.441, 10.638], [2.462, 6.513, 10.422], [6.229, 2.314, 7.345], [4.904, 5.886, 11.087], [3.088, 4.122, 14.767], [0.662, 1.818, 6.818], [0.393, 9.435, 6.211], [3.767, 2.085, 8.279], [6.037, 2.273, 5.747], [2.039, 2.406, 6.243], [8.977, 3.139, 8.016], [6.831, 1.205, 8.345], [9.772, 6.343, 13.816], [0.237, 0.528, 5.912], [6.647, 10.227, 7.724], [4.456, 2.57, 5.606], [3.451, 2.866, 6.862], [3.188, 10.47, 14.006], [1.895, 8.942, 5.77], [1.77, 5.096, 10.699], [9.952, 2.892, 6.734], [6.951, 3.549, 5.236], [3.434, 4.455, 7.144], [9.718, 8.455, 5.618], [8.378, 7.651, 6.153], [5.563, 4.96, 15.4], [0.343, 5.056, 11.415], [3.227, 8.516, 6.625], [0.869, 2.171, 11.124], [2.773, 4.459, 11.878], [2.409, 9.532, 15.046], [3.613, 6.975, 6.297], [5.101, 4.21, 13.019], [4.587, 3.2, 10.563], [6.135, 9.835, 6.227], [8.844, 5.968, 9.881], [0.512, 7.299, 9.063], [10.382, 4.867, 14.19], [0.296, 9.447, 7.824], [5.799, 5.492, 6.601], [4.4, 4.406, 11.587], [1.624, 9.476, 10.29], [1.544, 0.108, 23.235], [5.379, 8.862, 22.756], [6.39, 1.565, 18.605], [0.176, 0.112, 24.708], [1.458, 7.062, 21.122], [9.381, 1.858, 24.335], [1.543, 7.108, 23.234], [9.381, 8.857, 24.338], [0.818, 7.553, 16.636], [4.086, 3.866, 17.487], [1.604, 0.186, 21.088], [7.618, 9.036, 18.656], [5.424, 7.111, 24.714], [6.006, 9.231, 17.563], [8.236, 0.108, 24.763], [5.129, 5.634, 17.326], [2.656, 1.858, 22.951], [0.015, 5.563, 20.61], [3.396, 6.673, 16.86], [8.878, 2.349, 19.785], [0.176, 7.111, 24.708], [8.236, 3.609, 24.762], [4.128, 8.857, 24.339], [6.792, 7.108, 23.24], [2.975, 1.212, 17.097], [0.128, 5.364, 22.75], [2.794, 0.378, 18.914], [7.904, 1.859, 22.952], [0.432, 7.443, 13.654], [9.579, 10.252, 20.592], [7.826, 2.861, 18.237], [1.543, 3.608, 23.234], [6.762, 5.409, 20.216], [8.235, 7.108, 24.764], [5.424, 0.11, 24.712], [7.905, 5.359, 22.951], [1.667, 9.049, 18.927], [5.855, 1.626, 20.518], [7.906, 8.858, 22.952], [5.424, 3.61, 24.714], [4.128, 5.358, 24.34], [1.114, 5.639, 18.903], [0.866, 3.658, 21.006], [4.129, 1.857, 24.341], [8.018, 8.926, 20.572], [7.018, 7.194, 21.084], [0.129, 8.863, 22.751], [5.378, 5.363, 22.756], [5.02, 5.945, 19.349], [0.176, 3.61, 24.706], [2.983, 3.609, 24.762], [4.302, 9.575, 18.424], [3.962, 1.515, 20.079], [0.041, 1.69, 20.546], [6.398, 3.561, 20.953], [6.793, 0.107, 23.24], [6.783, 10.497, 21.109], [9.629, 7.643, 20.168], [8.736, 5.164, 19.887], [2.984, 0.108, 24.762], [1.982, 7.223, 18.092], [0.128, 1.863, 22.749], [2.657, 8.859, 22.948], [8.766, 2.475, 16.642], [9.38, 5.358, 24.336], [6.792, 3.609, 23.24], [5.377, 1.864, 22.756], [3.832, 2.566, 15.996], [1.03, 1.451, 18.861], [2.983, 7.108, 24.761], [0.653, 8.912, 20.695], [2.656, 5.359, 22.95], [10.484, 0.483, 16.159], [6.679, 10.058, 15.897], [6.914, 4.712, 18.128], [3.296, 4.111, 20.074], [8.823, 6.226, 12.445], [8.848, 6.731, 17.298], [10.287, 1.77, 13.943], [8.573, 6.813, 14.827], [6.133, 7.39, 16.928], [2.182, 7.421, 14.846], [4.011, 6.528, 13.888], [1.164, 3.17, 13.275], [9.338, 0.362, 11.57], [4.818, 10.206, 14.09], [6.567, 7.7, 13.29], [2.842, 1.547, 14.232], [7.923, 3.387, 14.196]]}, "structure_after_r2SCAN": {"cell_angstrom": [10.5, 10.5, 30.0], "elements": "O O Si Si O O O O O Si O O O Si Si Si O O Si O Si O O Si O Si O Si O O O O O O O Si Si O Si O Si Si Si O O O Si Si O Si O O O O Si O O Si O O O O O O Si O O O O O Si O Hf O O O O Hf Hf Hf O O O O O Hf O Hf O Hf O O O O Hf Hf O O Hf O O O Hf Hf Hf O O O O Hf O O Hf O O Hf Hf O O O O O O O O Hf O Hf O O O O Hf O O O Hf Hf O Hf O O Hf O Ra O O Ra O Ra O O O Dy O Dy Ra O Ra O Ra", "tags": "01011100010100111110101100111011011000000010000101000001101110110101001122121222111121212111222212121112122211222112112212211112111212212221121211111111111111111", "positions_angstrom": [[4.548, 9.423, 6.277], [9.865, 3.496, 9.302], [1.286, 8.733, 8.886], [0.782, 2.748, 9.643], [7.284, 0.408, 13.627], [3.671, 0.629, 10.489], [8.358, 1.677, 8.447], [8.595, 7.397, 7.741], [8.01, 4.345, 7.552], [4.01, 6.86, 10.143], [7.079, 8.586, 5.788], [1.847, 3.998, 9.502], [4.397, 6.359, 8.664], [4.321, 5.8, 7.168], [3.094, 9.688, 10.948], [6.162, 0.184, 14.718], [8.985, 8.732, 10.097], [8.459, 3.807, 11.679], [9.154, 5.177, 11.304], [0.946, 1.65, 8.429], [9.31, 7.437, 9.247], [2.76, 8.645, 8.199], [6.001, 1.292, 9.708], [4.322, 4.72, 14.386], [8.089, 6.135, 5.561], [7.242, 4.876, 6.208], [2.808, 9.74, 12.524], [4.451, 1.816, 9.73], [5.632, 1.554, 15.446], [6.336, 0.711, 5.305], [4.129, 8.431, 10.592], [2.468, 6.476, 10.417], [6.229, 2.314, 7.345], [4.889, 5.868, 11.129], [3.088, 3.742, 14.814], [0.662, 1.818, 6.818], [0.393, 9.435, 6.211], [3.767, 2.085, 8.279], [6.037, 2.273, 5.747], [2.039, 2.406, 6.243], [8.977, 3.139, 8.016], [6.831, 1.205, 8.345], [9.752, 6.031, 13.986], [0.237, 0.528, 5.912], [6.647, 10.227, 7.724], [4.456, 2.57, 5.606], [3.451, 2.866, 6.862], [3.198, 10.166, 14.044], [1.895, 8.942, 5.77], [1.765, 5.067, 10.718], [9.952, 2.892, 6.734], [6.951, 3.549, 5.236], [3.434, 4.455, 7.144], [9.718, 8.455, 5.618], [8.378, 7.651, 6.153], [5.516, 4.636, 15.479], [0.332, 5.09, 11.384], [3.227, 8.516, 6.625], [0.848, 2.144, 11.121], [2.763, 4.424, 11.896], [2.445, 9.198, 15.074], [3.613, 6.975, 6.297], [5.08, 4.095, 13.035], [4.588, 3.204, 10.549], [6.135, 9.835, 6.227], [8.823, 6.035, 9.962], [0.512, 7.299, 9.063], [10.517, 4.592, 14.107], [0.296, 9.447, 7.824], [5.799, 5.492, 6.601], [4.387, 4.383, 11.608], [1.623, 9.485, 10.277], [1.575, -0.338, 23.445], [5.41, 8.416, 22.966], [6.546, 1.399, 18.799], [0.206, -0.334, 24.918], [1.459, 6.591, 21.325], [9.412, 1.411, 24.545], [1.574, 6.662, 23.444], [9.412, 8.41, 24.548], [0.875, 7.218, 17.019], [4.096, 3.483, 17.522], [1.59, -0.287, 21.367], [7.584, 8.557, 18.825], [5.455, 6.665, 24.924], [6.083, 8.799, 17.577], [8.267, -0.339, 24.973], [5.138, 5.234, 17.444], [2.687, 1.412, 23.161], [-0.021, 5.102, 20.802], [3.392, 6.275, 17.081], [8.92, 1.841, 20.139], [0.207, 6.665, 24.918], [8.266, 3.162, 24.972], [4.159, 8.41, 24.549], [6.823, 6.662, 23.45], [3.004, 0.846, 17.205], [0.16, 4.918, 22.96], [2.907, -0.068, 18.985], [7.935, 1.412, 23.161], [0.287, 7.249, 14.116], [9.614, 9.765, 20.736], [8.034, 2.726, 18.63], [1.574, 3.162, 23.444], [6.617, 5.014, 20.391], [8.266, 6.661, 24.974], [5.455, -0.336, 24.922], [7.936, 4.913, 23.16], [1.817, 8.624, 19.217], [5.976, 1.212, 20.657], [7.937, 8.411, 23.162], [5.455, 3.164, 24.924], [4.159, 4.911, 24.55], [1.043, 5.191, 19.094], [0.871, 3.22, 21.232], [4.16, 1.411, 24.55], [8.026, 8.484, 20.722], [7.015, 6.753, 21.275], [0.16, 8.416, 22.961], [5.409, 4.917, 22.966], [4.876, 5.5, 19.517], [0.206, 3.163, 24.916], [3.014, 3.163, 24.972], [4.376, 9.14, 18.394], [4.096, 0.96, 20.203], [0.122, 1.233, 20.784], [6.384, 3.161, 21.156], [6.824, -0.339, 23.45], [6.838, 10.059, 21.306], [9.624, 7.143, 20.409], [8.686, 4.576, 20.028], [3.015, -0.338, 24.972], [2.063, 6.77, 18.406], [0.16, 1.417, 22.959], [2.688, 8.412, 23.158], [8.994, 2.462, 17.033], [9.411, 4.912, 24.546], [6.823, 3.162, 23.45], [5.408, 1.417, 22.966], [3.858, 2.185, 16.04], [1.229, 1.126, 19.157], [3.014, 6.662, 24.971], [0.678, 8.454, 20.905], [2.687, 4.912, 23.159], [10.697, 0.441, 16.178], [6.676, 9.642, 15.884], [6.872, 4.455, 18.338], [3.168, 3.476, 20.002], [8.88, 6.217, 12.575], [8.945, 6.256, 17.554], [10.302, 1.596, 13.952], [8.519, 6.08, 15.055], [6.149, 6.984, 16.944], [2.115, 7.11, 15.145], [3.892, 6.238, 14.104], [1.216, 2.935, 13.261], [9.161, 0.41, 11.521], [4.826, 9.916, 14.11], [6.511, 7.296, 13.809], [2.818, 1.219, 14.371], [7.995, 3.138, 14.302]]}, "notes_on_the_results": {"known_limit": "Where our DFT code holds a lanthanide's 4f shell in the core, it uses pslibrary's PAW files with an added f projector. That projector was set by agreement with VASP, so a repeat in VASP isn't wholly independent. "}, "run_times": ["melt and quench of 2 cells with the learned potential PET-MAD, 64 runs (161 atoms): 2,037 to 5,938 s each on 4 vCPUs (AMD EPYC, Intel Xeon).", "r²SCAN relaxation in our DFT code, 127 runs (161 atoms): 320 to 2,757 s each on 16 vCPUs (AMD EPYC, Intel Xeon).", "HSE06 single point in our DFT code, 4 runs (161 atoms): 553 to 1,303 s each on 16 vCPUs (AMD EPYC, Intel Xeon)."]}